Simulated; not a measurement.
{"formula": "C18H19BrO2", "space_group": "P2_1", "property": "Bader charges", "method": {"name": "r²SCAN+rVV10, with Bader's analysis of the density", "program": "our DFT code", "known_error": "In our tests on over 100 crystals, our DFT code's and VASP's mean charges of an element differed by 0.01 e in the median, and by about 0.3 e at most, in perchlorates, where our DFT code's match a calculation with all the electrons."}, "notes": ["Sites are numbered by element in the order of the structure's list, and are given only where an element's atoms differ by 0.05 e or more.", "A Bader charge is not an oxidation state: in a salt it's usually smaller, and in an alloy it also counts how the atoms share the space.", "Our own script averages the atoms' charges, and gives any maximum of the density on a bond between two like atoms of a non-metal or metalloid to those atoms.", "The remaining notes are on the crystal's structure and ground state.", "In a crystal of molecules, the gap in r²SCAN+rVV10 was typically 35 to 45% narrower than by G₀W₀ in our tests."], "values": {"mean_charges_e": {"C": 0.1, "H": 0.04, "O": -1.19, "Br": -0.16}, "charges_of_unlike_sites_e": {"C1": 1.06, "C2": 0.03, "C3": 0.04, "C4": 0.0, "C5": -0.05, "C6": 0.02, "C7": -0.03, "C8": 0.04, "C9": 0.02, "C10": -0.04, "C11": -0.02, "C12": -0.07, "C13": -0.02, "C14": -0.03, "C15": -0.04, "C16": 0.5, "C17": 0.46, "C18": -0.03, "H1": 0.01, "H2": 0.0, "H3": 0.02, "H4": 0.04, "H5": 0.04, "H6": 0.0, "H7": 0.05, "H8": 0.07, "H9": 0.07, "H10": 0.02, "H11": 0.03, "H12": 0.04, "H13": 0.02, "H14": 0.05, "H15": 0.04, "H16": 0.05, "H17": 0.06, "H18": 0.04, "H19": 0.07}, "mean_basin_volumes_Å3": {"C": 8.8, "H": 6.5, "O": 15.9, "Br": 38.8}}, "structure": {"cell": {"a": 8.084, "b": 6.391, "c": 13.901, "beta": 94.44}, "sites": [["C", "2a", 0.0367, 0, 0.0505], ["C", "2a", 0.0448, 0.2867, 0.3727], ["C", "2a", 0.0758, 0.1637, 0.2041], ["C", "2a", 0.1026, 0.5749, 0.8047], ["C", "2a", 0.1336, 0.5168, 0.9118], ["C", "2a", 0.134, 0.3282, 0.4707], ["C", "2a", 0.1629, 0.0162, 0.1378], ["C", "2a", 0.1601, 0.1819, 0.3054], ["C", "2a", 0.1902, 0.8, 0.1844], ["C", "2a", 0.2247, 0.9768, 0.3471], ["C", "2a", 0.23, 0.1426, 0.5108], ["C", "2a", 0.2381, 0.8079, 0.2905], ["C", "2a", 0.274, 0.9763, 0.4517], ["C", "2a", 0.2774, 0.1415, 0.6096], ["C", "2a", 0.3679, 0.8125, 0.4959], ["C", "2a", 0.3668, 0.9751, 0.6516], ["C", "2a", 0.3607, 0.1156, 0.8092], ["C", "2a", 0.4117, 0.8087, 0.5937], ["H", "2a", -0.0022, 0.4336, 0.3406], ["H", "2a", 0.0635, 0.6872, 0.6192], ["H", "2a", 0.0459, 0.3777, 0.522], ["H", "2a", 0.0713, 0.319, 0.1709], ["H", "2a", 0.0755, 0.7082, 0.1709], ["H", "2a", 0.1086, 0.4371, 0.7586], ["H", "2a", 0.1929, 0.6879, 0.7821], ["H", "2a", 0.2017, 0.3711, 0.9265], ["H", "2a", 0.2011, 0.6394, 0.9532], ["H", "2a", 0.2205, 0.459, 0.4654], ["H", "2a", 0.2249, 0.1179, 0.8062], ["H", "2a", 0.2422, 0.2735, 0.6525], ["H", "2a", 0.2683, 0.2853, 0.3008], ["H", "2a", 0.2822, 0.7132, 0.1466], ["H", "2a", 0.2835, 0.6608, 0.3215], ["H", "2a", 0.4107, 0.6858, 0.4526], ["H", "2a", 0.4087, 0.072, 0.8817], ["H", "2a", 0.4071, 0.2706, 0.7911], ["H", "2a", 0.4806, 0.6786, 0.6268], ["O", "2a", 0.0668, 0.9835, 0.9671], ["O", "2a", 0.4164, 0.9593, 0.7467], ["Br", "2a", 0.3751, 0.1297, 0.1017]], "relaxed_in": "r²SCAN+rVV10", "starting_structure": "a measured one from the Crystallography Open Database"}, "ground_state": {"method": "r²SCAN+rVV10", "program": "our DFT code", "energy_above_hull_meV_per_atom": 169, "magnetic_order": "none"}, "run_times": {"this_property": ["Our DFT code, r²SCAN+rVV10 single point with Bader charges (80 atoms, 60 k-points): 47 s on 16 vCPUs (AMD EPYC)."]}}